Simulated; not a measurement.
{"series": "The Pd–Si system", "what_changes": "the share of Si, and with it the structure", "about": "These values are gathered from the members' own records, and the series may have further members that aren't given here. A pair of members is compared in the methods that have both. The methods disagree on it if two put it in opposite orders, each by more than any stated margin, and it's otherwise too close to tell if one is within that margin. Signs are counted likewise. A percentage is null where the mean size is within the margin. Agreement between methods doesn't show that they're right.", "quantities": [{"quantity": "the mean ρλ at 295 K, in 1e-16 Ω m²", "methods_and_checks": ["Plane-wave PAW DFT in our DFT code, on perfect crystals, each at its functional's own 0 K lattice."], "members": [{"member": "Cu (fcc), as the reference", "r²SCAN": 6.57, "PBEsol": 6.52, "RPBE": 6.92, "r²SCAN with spin–orbit coupling": 6.58, "LAK": 6.59, "TASK": 6.57, "HSE06": 6.58, "r²SCAN in VASP": 6.57}, {"member": "Pd (fcc)"}, {"member": "Pd2Si (Fe2P type)", "note": "In r²SCAN, RPBE and r²SCAN with spin–orbit coupling the program warned that its phonons hadn't converged with their meshes.", "r²SCAN": 18.6, "PBEsol": 18.9, "RPBE": 18.7, "r²SCAN with spin–orbit coupling": 18.8, "LAK": 18.3, "TASK": 18.5, "HSE06": 19.0}, {"member": "PdSi (MnP type)", "r²SCAN": 13.8, "PBEsol": 13.8, "RPBE": 14.0, "r²SCAN with spin–orbit coupling": 13.9, "LAK": 13.7, "TASK": 13.6, "HSE06": 13.7}]}, {"quantity": "the bulk's mean phonon-limited resistivity at 295 K, in µΩ cm", "methods_and_checks": [{"for": ["Cu (fcc), as the reference", "Pd (fcc)"], "about": "Plane-wave PAW DFT in our DFT code, on perfect crystals, each at its functional's own 0 K lattice. The linearised Boltzmann equation was solved with harmonic phonons and their couplings from density-functional perturbation theory. It leaves out thermal expansion, anharmonicity, defects, and scattering by other electrons or by spins. A mean resistivity is that of the mean conductivity. A mean free path is the Fermi surface's ρλ over the resistivity, unless it's weighted by the current. This method passed its lab check on elemental metals. At room temperature the main method differed from the measured phonon-limited resistivities of 7 nonmagnetic cubic metals by 8% on average (6 too low), and gave no value for one hexagonal one. In the one magnet, whose scattering by spins it leaves out, it was 55% too low. It differed from less certain values for Ru by 13% on average (all too low)."}, {"for": ["Pd2Si (Fe2P type)", "PdSi (MnP type)"], "about": "Plane-wave PAW DFT in our DFT code, on perfect crystals, each at its functional's own 0 K lattice. The linearised Boltzmann equation was solved with harmonic phonons and their couplings from density-functional perturbation theory. It leaves out thermal expansion, anharmonicity, defects, and scattering by other electrons or by spins. A mean resistivity is that of the mean conductivity. A mean free path is the Fermi surface's ρλ over the resistivity, unless it's weighted by the current. This method missed its lab check. At room temperature the main method differed from the measured phonon-limited resistivities of 10 compounds by a factor of 1.6 on average (7 too low). Studies of one compound can differ by 70%. It differed from 16 less certain values, most of which include defects' resistance, by a factor of 1.9 on average (15 too low)."}], "members": [{"member": "Cu (fcc), as the reference", "r²SCAN": 1.66, "PBEsol": 1.62, "RPBE": 1.87}, {"member": "Pd (fcc)"}, {"member": "Pd2Si (Fe2P type)", "note": "In r²SCAN, RPBE and r²SCAN with spin–orbit coupling the program warned that its phonons hadn't converged with their meshes.", "r²SCAN": 22.0, "PBEsol": 20.1, "RPBE": 24.2, "r²SCAN with spin–orbit coupling": 22.6}, {"member": "PdSi (MnP type)", "r²SCAN": 14.9, "PBEsol": 14.2, "RPBE": 17.0, "r²SCAN with spin–orbit coupling": 15.1}]}, {"quantity": "the mean resistivity of a 10 nm square line with diffuse walls at 295 K, in µΩ cm", "methods_and_checks": ["Plane-wave PAW DFT in our DFT code, on perfect crystals, each at its functional's own 0 K lattice. Each film or square line is a flawless single crystal at 295 K, with the bulk's bands, and with walls that are assumed to scatter every electron diffusely. Grain boundaries, liners, surface states and confinement are left out, so the narrowest widths only show that model's limit. It's solved in the relaxation-time approximation, in which each state takes the transport time of the nearest patch of the Fermi surface in the bulk's full Boltzmann solution for scattering by phonons. A mean is over 192 evenly spread orientations, as for long grains in series. This model passed its lab check on elemental metals' films. With diffuse faces the main method differed from 16 measured rises in resistivity of thin single-crystal films, of 6 elemental metals and nearly all from one laboratory, by 39% on average (12 too low), where our limit for passing is 50%, and gave about half of the one magnet's. It differed from 12 less certain values by a factor of 1.5 on average. An earlier study of this model missed a stricter limit on more films. Lines are unchecked. No compound has a firm check."], "members": [{"member": "Cu (fcc), as the reference", "r²SCAN": 8.12, "PBEsol": 8.03, "RPBE": 8.68}, {"member": "Pd (fcc)"}, {"member": "Pd2Si (Fe2P type)", "note": "In r²SCAN, RPBE and r²SCAN with spin–orbit coupling the program warned that its phonons hadn't converged with their meshes.", "r²SCAN": 41.2, "PBEsol": 39.9, "RPBE": 43.5, "r²SCAN with spin–orbit coupling": 42.0}, {"member": "PdSi (MnP type)", "r²SCAN": 29.1, "PBEsol": 28.2, "RPBE": 31.4, "r²SCAN with spin–orbit coupling": 29.5}]}]}